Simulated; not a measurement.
{"formula": "MnIr2Ga4", "space_group": "R-3m", "property": "optical response and colour of a metal", "method": {"name": "r²SCAN", "program": "dft", "known_error": "In our tests on 21 metals, its reflectance near 633 nm missed the measured one by 4 percentage points in the median, but by 19 to 28 in copper, TiN and AuAl₂, and in an earlier test by 38 in VN."}, "notes": ["The spectrum is that of independent particles, without local fields or spin–orbit coupling. The free electrons' damping isn't calculated, but taken as 0.1 eV. The transitions between bands are smeared by 0.1 eV, and their lifetimes, which would smooth peaks and dips, are left out.", "A reflectance is a flat surface's at normal incidence, and the colour is that of its mirror reflection in daylight. They and ε are means over polarisations. The film is free-standing and has that mean ε, and the sunlight is AM1.5G. The sphere is far smaller than the wavelength, and a value for a range is a mean over photon energy.", "These are the figures of the magnetic order that is given, and can change much with that order. The plasma energy and colour can be far off if the moments are false.", "The lowest plasmon is taken as the first energy at which ε₁ rises through zero with an ε₂ under 2, or under 5 if that zero is sharp. The strongest peak of energy loss can lie far higher. Over 8 eV ε₁ often grazes zero, so the plasmon can be many eV wide, and another zero could have counted. Its energy hasn't been tested against measurement.", "The remaining notes are on the crystal's structure and ground state.", "r²SCAN can give a metal moments that are too large, or that the real one lacks, and can choose the wrong order."], "values": {"unscreened_plasma_energy_of_free_electrons_eV": 5.24, "least_unscreened_plasma_energy_over_polarisations_eV": 3.13, "polarisation_of_plasmon_and_onset": "across c", "lowest_plasmon_eV": 19.25, "interband_onset_eV": null, "reflectance_percent": {"450 nm": 41, "550 nm": 50, "633 nm": 58, "650 nm": 59}, "permittivity_at_633_nm": {"ε1": -5.0, "ε2": 17}, "interband_ε2": {"0.5 eV": 23, "0.75 eV": 25, "1 eV": 24, "1.25 eV": 31, "1.5 eV": 27, "2 eV": 15, "3 eV": 11, "5 eV": 8.3}, "plasmonic_quality_−ε1/ε2_at_633_nm": 0.3, "colour_CIELAB": {"L*": 76, "a*": 5, "b*": 10, "C*": 11}, "sunlight_absorbed_by_an_opaque_piece_percent": 42, "daylight_through_a_10_nm_film_percent": 33, "width_of_hyperbolic_range_eV": 0.0, "absorption_of_a_small_sphere_in_water_um2_per_um3": {"400 to 700 nm": 19, "700 to 1350 nm": 5.0}, "mean_interband_ε2_from_800_to_2500_nm": 26}, "structure": {"cell": {"a": 4.248, "c": 20.349}, "sites": [["Mn", "3a", 0, 0, 0], ["Ir", "6c", 0, 0, 0.2569], ["Ga", "6c", 0, 0, 0.1324], ["Ga", "6c", 0, 0, 0.3881]], "relaxed_in": "r²SCAN", "starting_structure": "a guess, made by putting other elements into another crystal's structure, and relaxing or resizing it with learned potentials"}, "ground_state": {"method": "r²SCAN", "program": "dft", "energy_above_hull_meV_per_atom": 0, "magnetic_order": "ferromagnetic"}, "notes_on_the_results": {"notes": ["The free electrons' plasma energy is 5.24 eV (6.0 across c and 3.1 along c). The plasmon is given for light polarised across c, where the crystal conducts best. That polarisation's ε₁ first rises through zero at 2.43 eV, but with an ε₂ of 9.2 that is too damped to count as a plasmon. The lowest zero that is sharp, or has little loss, is the plasmon at 19.25 eV.", "Up to 8 eV, the mean ε₂ of the transitions between bands has local peaks of 32 at 1.3 eV and 11 at 5.4 eV. For light polarised across c, the ε₂ of the transitions between bands is already over 1 at 0.3 eV, the lowest energy that is looked at, so no onset is given. A clear window, in which it stays under 1 just above the plasmon, is looked for only where the plasmon lies under 5 eV.", "The absorption of a small sphere of it in water has no strong, clear peak between 0.5 and 5 eV. The sphere's plasmon needs ε₁ near −3.5 and a small ε₂.", "From 0.51 eV to 1.59 eV, ε₁ is negative for one polarisation and positive for another, and that is the widest of several such stretches. But to count as hyperbolic it has to be larger in size than ε₂ in both, and no such range is 0.05 eV wide. Within that stretch it comes nearest at 0.94 eV, where ε is −21 + 24i across c and 24 + 28i along c."]}, "run_times": {"this_property": ["r²SCAN single point with independent-particle optics (7 atoms, 864 k-points, 101 bands, k·p interpolation between the k-points, spin-polarised): 2.8 min on 4 vCPUs (AMD EPYC)."]}}